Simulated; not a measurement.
{"formula": "KCa2PuO6", "space_group": "R3", "property": "effective masses", "method": {"name": "r²SCAN without spin–orbit coupling or phonons, as the bare bands' conductivity masses, averaged over each edge's carriers at 300 K", "program": "The DFT code and BoltzTraP2 26.3.1"}, "notes": ["A carrier's mass is the harmonic mean over directions.", "The distance to the next band is the least at one k-point, among the states within 0.1 eV of the edge.", "A density-of-states mass is that of one band with both spins which would hold as many carriers.", "The moments are held in their order, which a real crystal may have lost at 300 K. Another order, even of nearly the same energy, can halve or double a heavy mass.", "Values are capped at 50 mₑ. A heavier mass is only rough, and the interpolation's noise can make it far too light.", "In reality an actinide's 5f bands are much changed by spin–orbit coupling and by correlation, which are left out, so the figures for any edge that is made of them are only a rough guide.", "Coordinates of k are in the reciprocal axes of the conventional cell.", "The remaining notes are on the crystal's structure and ground state.", "A partly filled 5f shell has several states in r²SCAN, and a calculation can end in one that is up to 0.1 eV per atom above the lowest, with another gap and another ranking of the magnetic orders.", "r²SCAN puts the filled 5f levels of plutonium too high and the empty ones too low, so the real gap may be much wider than r²SCAN's, as it was by 1.5 to 2 eV in our tests of three dioxides.", "With spin–orbit coupling a gap in r²SCAN is usually too narrow, so it needn't be nearer the real one than the gap without.", "r²SCAN can choose the wrong magnetic order, or give one to a crystal that really has none."], "caution": "Some of these results are doubtful; see the notes after them.", "structure": {"cell": {"a": 5.891, "c": 15.695}, "sites": [["K", "3a", 0, 0, 0], ["Ca", "3a", 0, 0, 0.211], ["Ca", "3a", 0, 0, 0.731], ["Pu", "3a", 0, 0, 0.5262], ["O", "9b", 0.0405, 0.3675, 0.1269], ["O", "9b", 0.0903, 0.7021, 0.2725]], "relaxed_in": "r²SCAN", "starting_structure": "a calculated one from the Alexandria database"}, "values": {"electron_mass_mₑ": "over 50", "electron_masses_by_direction_mₑ": {"in the ab plane": "over 50", "along c": 30}, "electron_density_of_states_mass_mₑ": 28, "effective_density_of_conduction_states_at_300_K_per_cm3": 3.8e+21, "conduction_bottom_at": "near k = (0.31, −0.06, 0.93)", "distance_to_the_next_conduction_band_of_its_spin_eV": 0.0, "distance_to_the_conduction_bottom_of_the_other_spin_eV": 0.17, "hole_mass_mₑ": 15, "hole_masses_by_direction_mₑ": {"in the ab plane": 15, "along c": 16}, "hole_density_of_states_mass_mₑ": 7.0, "effective_density_of_valence_states_at_300_K_per_cm3": 4.6e+20, "valence_top_at": "zone-boundary point k = (0, 0, 1.5)", "distance_to_the_next_valence_band_of_its_spin_eV": 0.12, "distance_to_the_valence_top_of_the_other_spin_eV": 0.02}, "ground_state": {"method": "r²SCAN", "program": "dft", "energy_above_hull_meV_per_atom": 28, "magnetic_order": "ferromagnetic", "kind_of_order_is_decided_in_this_method": false}, "notes_on_the_results": {"notes": ["Electrons, whose edge lies at a point near k = (0.31, −0.06, 0.93): 76 mₑ in the ab plane and 30.0 along c, with a harmonic mean of 50. Their density-of-states mass, that of one band with both spins which would hold as many carriers as all their valleys do, is 28.2 mₑ. At the edge's own wavevector, the next band of its spin lies 0.06 eV higher. Among the states within 0.1 eV of the edge, that vertical distance falls to zero. The other spin's edge lies about 0.17 eV higher.", "The remaining notes are on the crystal's structure and ground state.", "The ground state's moments on plutonium are the spins alone, without the orbital moments that spin–orbit coupling brings. The real moments on plutonium, and their order, may be quite different, or they may vanish.", "The magnetic order is undecided, since the lowest states are too close to rank with confidence."], "on_the_method": {"known_error": "We have no test on magnets or on bands as narrow as its electrons' and holes', whose masses depend strongly on the functional, and whose real carriers often hop as small polarons."}}, "run_times": {"this_property": ["r²SCAN single point with band energies, 5 runs (10 atoms, 392 k-points, spin-polarised): from 14 s (bands at 60 k-points) to 69 s (bands at 137 k-points) on 16 vCPUs, summing to 3.2 min.", "BoltzTraP2, band interpolation and Boltzmann transport (10 atoms, 16 bands, 161 irreducible k-points): 9 s on 4 vCPUs (AMD EPYC).", "Together these used 52 vCPU-minutes."]}}